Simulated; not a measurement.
{"formula": "K7BaY2B15O30", "space_group": "R32", "property": "point defect", "of": {"defect": "Na on Ba's site"}, "method": {"name": "r²SCAN supercell at one k-point, searched from several starting structures in PBEsol, corrected for its size, and set against HSE06's band edges", "program": "VASP 6.6.1, with our DFT code for the band edges and the permittivity, and pydefect 0.10.1 for the correction", "known_error": "Twenty-four acceptors' levels were 0.26 eV from measured ones on average, and mostly too deep; formation energies were 0.5 eV off for Schottky and Frenkel pairs, nearly all in halides, and a like calculation of neutral oxygen vacancies was 0.8 eV off."}, "notes": ["Charges from +1 to −1 were calculated, in a supercell of 110 atoms whose images lie 13.0 Å apart. There, at one mean-value k-point, away from Γ, VASP relaxed ten defect structures with PBEsol, and then, with r²SCAN, the best at each charge that the defect held. A relaxation stops, often at its first step in the second functional, once it is predicted to gain under 4 meV more in the first or 8 meV in the second, and that gain is counted. One that runs out of steps may have up to 50 meV left. The size correction (after Kumagai and Oba) uses a static permittivity of 6.3 to 7.7 by axis.", "Only the nearest neighbours are listed, so longer bonds may be left out.", "The remaining notes are on the crystal's structure and ground state.", "The gap in r²SCAN is typically 20 to 30% too narrow, by our tests."], "caution": "Some of these results are doubtful; see the notes after them.", "values": {"stable_charges": null, "transition_levels": null, "formation_energy_with_fermi_level_at_valence_band_top_eV": null, "formation_energy_with_fermi_level_in_mid_gap_eV": null}, "structure": {"cell": {"a": 13.005, "c": 15.849}, "sites": [["K", "3a", 0, 0, 0], ["K", "9d", 0.4888, 0, 0], ["K", "9e", 0.4656, 0, 0.5], ["Ba", "3b", 0, 0, 0.5], ["Y", "6c", 0, 0, 0.2685], ["B", "9d", 0.7484, 0, 0], ["B", "18f", 0.0795, 0.544, 0.2874], ["B", "18f", 0.1006, 0.8711, 0.1297], ["O", "18f", 0.005, 0.8167, 0.0756], ["O", "18f", 0.0082, 0.4746, 0.2203], ["O", "18f", 0.0364, 0.5974, 0.3406], ["O", "18f", 0.0367, 0.1455, 0.6314], ["O", "18f", 0.0639, 0.1671, 0.1955]], "relaxed_in": "r²SCAN", "starting_structure": "a measured one from the Crystallography Open Database"}, "ground_state": {"method": "r²SCAN", "program": "our DFT code", "energy_above_hull_meV_per_atom": 4, "magnetic_order": "none"}, "notes_on_the_results": {"notes": ["The band edges are HSE06's, by our DFT code, 6.2 eV apart. Aligned by the mean electrostatic potential, HSE06's valence-band top lies 0.85 eV below r²SCAN's, and its conduction-band bottom 0.33 eV above r²SCAN's, whose gap is 5.00 eV with the supercell's settings. Unless it is said below, a deep level stays put while those edges move, so its depth changes by that edge's shift.", "The defect's levels aren't settled, since at a charge of +1 and 0 a run didn't finish or didn't settle.", "The study goes on without counting those runs of the defect, so none of the numbers below is settled. As the Fermi level rises through the gap, the defect's charge goes from 0 to −1. (0/−1) lies 1.88 eV above the valence-band top and 4.30 eV below the conduction-band bottom: its hole traps itself on a single O (one with 1 B, 1 K, 1 Na and 1 Y neighbours). That comes from the closed shell's own orbital, counted from the band edge, which avoids the self-interaction that spreads such a carrier. This level moves with that edge, so HSE06's shift is no part of its depth.", "At a charge of −1, it has 6 O at 2.60 Å, where Ba had 6 O at 2.69 Å. At a charge of 0 the defect has the trapped hole. 83% of its orbital is on one O. The O's bond to B, of 1.33 Å, lengthens by 0.05 Å, its bond to Y, of 2.29 Å, lengthens by 0.34 Å, its bond to Na, of 2.60 Å, lengthens by 0.05 Å, and its bond to K, of 2.76 Å, lengthens by 0.29 Å. The O moves 0.26 Å relative to those neighbours.", "Formation energy, not settled: 0.07 eV with the Fermi level in mid-gap (1.28 eV at the valence-band top and −3.02 eV at the conduction-band bottom), under the conditions of growth that favour the defect most, with chemical potentials, counted from the elements at 0 K, of −2.36 eV for Na and −5.71 eV for Ba, in equilibrium with O₂ gas at 1000 K and 1 bar, solid K₂B₄O₇ from the Materials Project, solid YBO₃ from the Materials Project, solid KBaY(BO₃)₂ from the Materials Project, solid KBO₂ from the Materials Project and solid NaBO₂ from the Materials Project. Where the energy is below zero, the defect would form until it had moved the Fermi level. These energies put the crystal 4 meV per atom above its competing phases of other formulas, which is within the functional's error, so it is taken as level with them, which narrows the chemical potentials' range or fixes them.", "At a charge of 0 the defect can capture an electron from the conduction-band bottom, which frees 4.30 eV. Its luminescence isn't settled, since its levels aren't, so these numbers are only for information. The atoms then move, by 4.0 amu^½ Å in mass-weighted distance, and give 1.58 eV to phonons, so the emission peaks at 2.71 eV. Of that relaxation, 0.43 eV is the correction for the cell's size, mostly for the ions' polarisation beyond it. The motion and its forces are only those within the cell. By the forces that set off that motion, the phonons' mean energy is 101 meV, and so the Huang–Rhys factor is 16. That makes the band 0.94 eV wide at half its height in the cold, and 0.96 eV at 300 K. The two states' parabolas cross 1.2 eV up, which is the classical barrier to capture without light. Any error in HSE06's gap passes into these energies.", "At a charge of +1 and 0 at least one starting structure didn't settle, or rearranged the whole cell, and is left out."]}, "run_times": {"this_property": ["Our DFT code, r²SCAN single point (55 atoms, 3×3×3 k-mesh): 13 s on 16 vCPUs (Intel Xeon).", "Our DFT code, HSE06 single point (55 atoms, 2×2×2 k-mesh): 1.7 min on 16 vCPUs (AMD EPYC).", "Our DFT code, r²SCAN single point with band energies (55 atoms, 32 k-points, bands at 4 k-points): 26 s on 16 vCPUs (Intel Xeon).", "Our DFT code, r²SCAN DFPT Γ-point phonons, permittivity and Born charges with their ground state (55 atoms, 3×3×3 k-mesh, further k-points of its own for the field's response): 8.7 min on 16 vCPUs (Intel Xeon).", "pydefect, finite-size charge corrections, 13 runs: 2 to 3 s each on 4 vCPUs, summing to 27 s.", "Its runs, timed or not, include those on the perfect crystal, and any on an element, but not those behind its hull of competing phases."]}}